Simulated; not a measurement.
{"formula": "CaCu2O2", "space_group": "I4_1/amd", "property": "spin–orbit splittings at the band edges", "method": {"name": "r²SCAN with spin–orbit coupling", "program": "dft", "known_error": "In our tests on 11 semiconductors with no atom heavier than tellurium, r²SCAN's split-off energies were typically 5% under the measured ones (in Carrier and Wei, arXiv:cond-mat/0403409), while its gaps are usually too narrow, and its spin splittings have had only one test against measurement (Sakano et al., arXiv:1205.3005)."}, "notes": ["The bands, and so the gap, were made self-consistent with spin–orbit coupling, with no atom moved.", "The crystal has an inversion, which with time reversal keeps every level twofold, so no band's spins are split.", "The remaining notes are on the crystal's structure and ground state.", "r²SCAN binds monovalent Cu in oxides too weakly against divalent Cu and the metal, by about 0.1 eV for each Cu atom in our test against measurement. So it makes Cu₂O unstable against CuO and Cu, though the real one is stable.", "r²SCAN puts Cu's and Ag's filled d levels too high, so such a compound's gap is typically 0.8 to 1.5 eV too narrow, and can close."], "values": {"r²SCAN_gap_without_the_coupling_eV": 1.7, "r²SCAN_gap_with_the_coupling_eV": 1.68, "valence_top_at": "Γ", "conduction_bottom_at": "Γ", "valence_spin_splitting_meV": 0, "valence_spin_splitting_coefficient_α_eV_Å": 0, "conduction_spin_splitting_meV": 0, "conduction_spin_splitting_coefficient_α_eV_Å": 0}, "structure": {"origin_choice": 2, "cell": {"a": 5.247, "c": 9.484}, "sites": [["Ca", "4a", 0, 0.75, 0.125], ["Cu", "8d", 0, 0, 0.5], ["O", "8e", 0, 0.25, 0.1141]], "relaxed_in": "r²SCAN", "starting_structure": "a calculated one from the Materials Project"}, "ground_state": {"method": "r²SCAN", "program": "dft", "energy_above_hull_meV_per_atom": 71, "magnetic_order": "none"}, "notes_on_the_results": {"notes": ["Without the coupling, neither edge is a threefold level that lies clear of the other bands, so no split-off energy is given."]}, "run_times": {"this_property": ["r²SCAN+SOC single point with band energies (10 atoms, 75 k-points, with a search for the band edges over many further k-points): 13 s on 16 vCPUs (AMD EPYC)."]}}